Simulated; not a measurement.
{"title": "Electromigration barriers: the Al adatom on CuAl2(101)", "crystal": {"formula": "CuAl2", "structure": "θ phase", "space group": "I4/mcm (140)", "r²SCAN conventional cell's edges in Å, and its angles": [6.002, 6.002, 4.799, 90.0, 90.0, 90.0]}, "face": "A bare cut whose top atoms have shifted to the lowest form that was found within its own cell, 0.03 J/m² under the relaxed ideal cut in r²SCAN. The learned potentials PET-MAD and PET-OMat proposed such forms, and DFT relaxed their lowest few. There was no search for a wider reconstruction or for segregation. It has Al and Cu outermost. The face was chosen before that search, among relaxed ideal cuts. Of this plane's 3 cuts this was the lowest in r²SCAN, at the exact composition. Those cuts are all between whole layers. A face with only part of its top layer wasn't among them, and can be lower.", "method": "Plane-wave PAW DFT, in a periodic slab of 96 atoms, 8.5 Å thick, with its lowest layers held, about 15 Å of vacuum and a dipole correction, at the perfect crystal's lattice at 0 K, with no spin–orbit coupling or zero-point energy. The learned potential PET-MAD proposed the starting structures, and gives none of the values. Structures and vibrations are r²SCAN's, without spin, with 0.25 eV of Gaussian smearing and k-points about 0.21 Å⁻¹ apart. Energies are single points on an interpolated mesh that is twice as fine, extrapolated from 0.15 eV of smearing to none, each with a search for lower electronic and magnetic states at 0.26 Å⁻¹. PBEsol and RPBE take those structures, scaled to their own volumes of the crystal. The smooth cutoff's middle is 450 eV in r²SCAN and 360 eV in the others. The vibrations of the saddle of hop 1, the saddle of hop 2, the saddle of hop 4, the saddle of hop 5, the saddle of hop 6 and the saddle of hop 7 were run separately, in 39 minutes on an H100, and aren't among its listed runs.", "lab_check": "This method missed its lab check. The main method differed from 11 measured barriers of a metal's own adatom, on faces of Al, Cu, Ir, Rh and W, by 22% on average (9 too high), and gave no value for 1 more. Our limit for passing is 20%. Vacancies, formation energies and compounds' faces are unchecked.", "our_tests": "In r²SCAN, on pure metals, larger slabs moved 47 defects' easiest barriers on average by 5% of their mean size (0.29 eV at most, and 8 by over 10%), their formation energies by 10% (0.22 eV, and 22), and 39 activation energies by 4% (0.28 eV, and 7). Denser k-points moved barriers and activation energies by under 1% on average, and δD's prefactor by up to twofold. Compounds' faces weren't tested so. A search can miss a lower form or route. ", "about": "As this defect travels it carries 1 Al atom with it. A migration barrier is the highest saddle of the lowest route found on which the defect advances without end, over the lowest form that has the same atoms, which needn't lie on that route. How much it carries depends on its number too, so the activation energy adds its formation energy, with atoms taken from or given to the bulk. That is an effective energy at 300 °C, with the chemical potentials that the bulk's single defects set at the exact composition. δD is its number per area in equilibrium, with its vibrations' entropy, times its diffusion coefficient and an atom's volume, on a terrace with no steps or thermal expansion. Neither δD nor the activation energy is given where it forms for under 0.15 eV in this slab, since a face with so cheap a defect wouldn't stay in this form. Rates are from classical harmonic transition-state theory, with the forms in equilibrium with each other, and are poor for barriers under about 0.15 eV. All methods use r²SCAN's vibrations of all the free atoms, in which any mode under 0.8 THz counts as that, but for a saddle's unstable one. Diffusion is that of a walk on the listed hops. A hop with no prefactor of its own takes that of r²SCAN's limiting one, and a form with no vibrations of its own takes the entropy of r²SCAN's lowest. The walk's count of parallel paths can be threefold off. The temperatures stand for a working chip, an accelerated test and the hottest step in making its wiring, at zero pressure. The current's force isn't calculated here. Lengths are in Å, volumes in Å³, charges in e and moments in μB. Bader charges are rough, and are left out where the program found their basins unstable.", "search": {"about": "The potential tried the extra atom's hops, alone and in exchange with a neighbour. The defect could have at most two further misplaced atoms or empty sites, within about 5 Å, and no deeper than 1.6 Å. It sought no saddle over 7 eV. r²SCAN screened the likely hops by single points, and refined the lowest routes by climbing-image elastic bands.", "on the potential": {"forms": 12, "elastic bands": 374}, "in r²SCAN": {"single points": 33, "relaxations": 9, "elastic bands": 11}}, "supercell": [[7.3883, -9.4601, 0.0], [7.2375, 9.4601, 0.0], [0.0, 0.0, 24.0]], "top layers of the clean face, in r²SCAN": {"Al": {"mean Bader charge": 0.83}, "Cu": {"mean Bader charge": -2.17}}, "forms, with energies over each method's lowest": [{"form": 1, "energy, eV": {"r²SCAN": 0.0, "PBEsol": 0.0, "RPBE": 0.0}, "in r²SCAN": {"parts": [{"part": "Al adatom", "height over the top": 1.26, "straight beneath": "Al, 2.7 down", "neighbours": {"Cu": "1 at 2.55", "Al": "1 at 2.71, 1 at 2.76, 1 at 2.79, 2 at 2.87"}, "Bader charge": 0.2}], "structure": {"elements, in order": "Al36Cu18Al31Cu12", "positions": [[9.3908, -6.6835, 6.5], [4.3601, 4.6179, 7.1804], [4.3601, 2.1927, 8.3741], [9.2307, -5.4262, 9.0546], [4.3648, 4.6215, 10.2482], [8.0543, -7.7274, 10.9287], [5.6967, -1.9535, 6.5], [8.0543, -0.1122, 7.1804], [8.0543, -2.5374, 8.3741], [5.5366, -0.6962, 9.0546], [8.059, -0.1086, 10.2482], [4.3602, -2.9974, 10.9287], [6.8778, 2.7766, 6.5], [9.2354, 4.6179, 7.1804], [9.2354, 2.1927, 8.3741], [6.7177, 4.0339, 9.0546], [9.2401, 4.6215, 10.2482], [5.5413, 1.7327, 10.9287], [8.0589, 7.5067, 6.5], [3.179, -0.1122, 7.1804], [3.179, -2.5374, 8.3741], [0.6613, -0.6962, 9.0546], [3.1837, -0.1086, 10.2482], [6.7224, 6.4628, 10.9287], [10.572, -1.9535, 6.5], [12.9296, -0.1122, 7.1804], [5.5412, 6.9228, 8.3741], [10.4119, -0.6962, 9.0546], [12.9343, -0.1086, 10.2482], [9.2355, -2.9974, 10.9287], [11.7531, 2.7766, 6.5], [6.8731, -4.8422, 7.1804], [6.8731, -7.2674, 8.3741], [4.3554, -5.4262, 9.0546], [6.8778, -4.8386, 10.2482], [10.4166, 1.7327, 10.9287], [0.7414, 0.579, 6.8402], [1.9225, 1.5015, 8.7143], [3.1036, 2.4239, 10.5885], [4.4356, -4.1511, 6.8402], [5.6167, -3.2286, 8.7143], [6.7978, -2.3062, 10.5885], [5.6167, 0.579, 6.8402], [6.7978, 1.5015, 8.7143], [7.9789, 2.4239, 10.5885], [6.7978, 5.3091, 6.8402], [7.9789, 6.2316, 8.7143], [1.9225, -2.3062, 10.5885], [9.3109, -4.1511, 6.8402], [10.492, -3.2286, 8.7143], [11.6731, -2.3062, 10.5885], [10.492, 0.579, 6.8402], [11.6731, 1.5015, 8.7143], [5.6166, -7.0362, 10.5885], [9.3007, -5.4325, 12.1962], [3.2882, 1.0538, 12.6473], [8.2114, -7.789, 13.5886], [11.6785, -2.4196, 15.0124], [4.4981, -0.533, 14.8209], [5.6013, -0.7168, 12.1906], [6.878, -3.6543, 12.6229], [4.4362, -3.0368, 13.7366], [8.0615, 2.2872, 15.0419], [8.1367, -5.3209, 14.8656], [6.7871, 4.0196, 12.1941], [8.0983, 1.075, 12.6392], [5.6637, 1.7057, 13.7864], [1.9768, -2.4373, 15.0129], [9.3646, -0.4936, 14.8241], [0.7021, -0.7422, 12.1796], [9.2172, 5.8038, 12.6282], [6.8007, 6.4478, 13.7843], [3.2279, 2.3176, 15.059], [10.5004, 4.2493, 14.8415], [10.4764, -0.7151, 12.1953], [11.7467, -3.6465, 12.6256], [9.2889, -3.0352, 13.7803], [5.8138, -7.1848, 15.0745], [5.6275, 4.2195, 14.8427], [4.4054, -5.4385, 12.1806], [12.9238, 1.0802, 12.6324], [10.5331, 1.7366, 13.8032], [6.8074, -2.4575, 15.0348], [14.236, -0.4898, 14.8629], [0.855, 1.6552, 16.2972], [4.3388, 3.3667, 12.6198], [10.63, -4.7571, 14.6226], [8.0151, -1.3673, 12.6256], [6.9744, -0.0513, 14.6704], [9.1954, 3.3616, 12.6319], [8.102, 4.6879, 14.6619], [3.1114, -1.3677, 12.6477], [2.0976, 0.0033, 14.8031], [12.8804, -1.3718, 12.623], [11.8438, -0.0324, 14.6367], [6.8201, -6.0909, 12.6133], [5.7467, -4.7869, 14.6099]]}}}, {"form": 2, "energy, eV": {"PBEsol": 0.58, "RPBE": 0.5}, "in r²SCAN": {"parts": [{"part": "Al adatom", "height over the top": 1.87, "straight beneath": "no atom", "neighbours": {"Cu": "1 at 2.54", "Al": "1 at 2.73, 1 at 2.84, 1 at 3.02"}}]}}, {"form": 3, "energy, eV": {"PBEsol": 0.57, "RPBE": 0.45}, "in r²SCAN": {"parts": [{"part": "Al adatom", "height over the top": 1.81, "straight beneath": "Cu, 4.2 down", "neighbours": {"Al": "2 at 2.58, 1 at 3.01", "Cu": "1 at 2.88"}}]}}, {"form": 4, "energy, eV": {"r²SCAN": 0.71, "PBEsol": 0.62, "RPBE": 0.56}, "in r²SCAN": {"parts": [{"part": "Al adatom", "height over the top": 1.7, "straight beneath": "Cu, 2.5 down", "neighbours": {"Cu": "1 at 2.49", "Al": "1 at 2.74, 1 at 2.76, 1 at 2.87, 1 at 3.26"}}], "other atoms far off any site, with that distance": [["Al", 0.94], ["Al", 0.82]]}}], "hops, with energies likewise": [{"hop": 1, "from form": 1, "to form": 3, "moves": ["Al goes 2.06 Å"], "saddle, eV": {"r²SCAN": 0.62, "PBEsol": 0.57, "RPBE": 0.47}, "r²SCAN Vineyard prefactor from form 1, THz": 9.6}, {"hop": 2, "from form": 1, "to form": 2, "moves": ["Al goes 2.78 Å"], "saddle, eV": {"r²SCAN": 0.69, "PBEsol": 0.62, "RPBE": 0.6}, "r²SCAN Vineyard prefactor from form 1, THz": 74.0, "note": "To within 0.15 Å, its saddle is also that of hop 3, and they share its rate in the diffusion."}, {"hop": 3, "from form": 3, "to form": 1, "moves": ["Al goes 4.06 Å"], "saddle, eV": {"r²SCAN": 0.69, "PBEsol": 0.62, "RPBE": 0.6}, "r²SCAN Vineyard prefactor from form 1, THz": 75.0, "note": "To within 0.15 Å, its saddle is also that of hop 2, and they share its rate in the diffusion."}, {"hop": 4, "from form": 1, "to form": 2, "moves": ["Al goes 4.11 Å"], "saddle, eV": {"r²SCAN": 0.71, "PBEsol": 0.66}, "r²SCAN Vineyard prefactor from form 1, THz": 39.0}, {"hop": 5, "from form": 1, "to form": 2, "moves": ["Al goes 3.69 Å"], "saddle, eV": {"r²SCAN": 0.72, "PBEsol": 0.71, "RPBE": 0.57}, "r²SCAN Vineyard prefactor from form 1, THz": 9.6}, {"hop": 6, "from form": 4, "to form": 1, "moves": ["Al goes 4.01 Å"], "saddle, eV": {"r²SCAN": 0.71, "PBEsol": 0.62, "RPBE": 0.57}, "r²SCAN Vineyard prefactor from form 1, THz": 99.0, "note": "To within 0.15 Å, its saddle is also that of hop 7, and they share its rate in the diffusion."}, {"hop": 7, "from form": 4, "to form": 2, "moves": ["Al goes 1.08 Å", "Al goes 0.86 Å, from off the sites to Al's site"], "saddle, eV": {"r²SCAN": 0.71, "PBEsol": 0.62, "RPBE": 0.57}, "r²SCAN Vineyard prefactor from form 1, THz": 100.0, "note": "To within 0.15 Å, its saddle is also that of hop 6, and they share its rate in the diffusion."}], "directions": {"along [-1-11]": {"note": "In r²SCAN the lowest routes run no nearer than 52° to this direction, and count by their component. To go straight that way takes a higher hop.", "the hops in one period of r²SCAN's route, each in some orientation and sense": [3, 1], "limiting hop": {"r²SCAN": 3, "PBEsol": 3, "RPBE": 5}, "migration barrier, eV": {"r²SCAN": 0.69, "PBEsol": 0.62, "RPBE": 0.57, "spread": "0.12 eV, or 20% of their mean size"}, "activation energy, with its formation, eV": {"r²SCAN": 1.31, "PBEsol": 1.2, "RPBE": 1.1, "spread": "0.21 eV, or 18% of their mean size"}, "rates": {"r²SCAN unstable mode, i THz": 1.8, "r²SCAN Vineyard prefactor from form 1, in the fixed cell, THz": 75.0, "prefactor in a method with another limiting hop or lowest form, from r²SCAN's vibrations of those, as used, THz": {"RPBE": 9.6}, "log10 of the passages over one such saddle each way, per second, over the number of defects in the lowest form": {"100 °C": {"r²SCAN": 4.5, "PBEsol": 5.6, "RPBE": 5.3, "spread": 1.1}, "300 °C": {"r²SCAN": 7.8, "PBEsol": 8.5, "RPBE": 8.0, "spread": 0.7}, "400 °C": {"r²SCAN": 8.7, "PBEsol": 9.3, "RPBE": 8.7, "spread": 0.6}}}, "log10 of the defect's own diffusion coefficient at 300 °C, in cm²/s": {"r²SCAN": -7.2, "PBEsol": -6.7, "RPBE": -6.2}, "log10 of δD, in cm³/s": {"100 °C": {"r²SCAN": -26.3, "PBEsol": -25.1, "RPBE": -23.6, "spread": 2.7}, "300 °C": {"r²SCAN": -20.2, "PBEsol": -19.4, "RPBE": -18.4, "spread": 1.8}, "400 °C": {"r²SCAN": -18.5, "PBEsol": -17.8, "RPBE": -17.0, "spread": 1.5}}, "limiting saddle, in r²SCAN": {"moving atoms": [{"element": "Al", "off the straight line": 0.36, "neighbours": {"Cu": "1 at 2.44", "Al": "1 at 2.97, 1 at 3.03, 1 at 3.07, 1 at 3.34"}, "Bader charge": 0.44}], "structure": {"elements, in order": "Al36Cu18Al31Cu12", "positions": [[9.3908, -6.6835, 6.5], [4.3601, 4.6179, 7.1804], [4.3601, 2.1927, 8.3741], [9.2307, -5.4262, 9.0546], [4.3648, 4.6215, 10.2482], [8.0543, -7.7274, 10.9287], [5.6967, -1.9535, 6.5], [8.0543, -0.1122, 7.1804], [8.0543, -2.5374, 8.3741], [5.5366, -0.6962, 9.0546], [8.059, -0.1086, 10.2482], [4.3602, -2.9974, 10.9287], [6.8778, 2.7766, 6.5], [9.2354, 4.6179, 7.1804], [9.2354, 2.1927, 8.3741], [6.7177, 4.0339, 9.0546], [9.2401, 4.6215, 10.2482], [5.5413, 1.7327, 10.9287], [8.0589, 7.5067, 6.5], [3.179, -0.1122, 7.1804], [3.179, -2.5374, 8.3741], [0.6613, -0.6962, 9.0546], [3.1837, -0.1086, 10.2482], [6.7224, 6.4628, 10.9287], [10.572, -1.9535, 6.5], [12.9296, -0.1122, 7.1804], [5.5412, 6.9228, 8.3741], [10.4119, -0.6962, 9.0546], [12.9343, -0.1086, 10.2482], [9.2355, -2.9974, 10.9287], [11.7531, 2.7766, 6.5], [6.8731, -4.8422, 7.1804], [6.8731, -7.2674, 8.3741], [4.3554, -5.4262, 9.0546], [6.8778, -4.8386, 10.2482], [10.4166, 1.7327, 10.9287], [0.7414, 0.579, 6.8402], [1.9225, 1.5015, 8.7143], [3.1036, 2.4239, 10.5885], [4.4356, -4.1511, 6.8402], [5.6167, -3.2286, 8.7143], [6.7978, -2.3062, 10.5885], [5.6167, 0.579, 6.8402], [6.7978, 1.5015, 8.7143], [7.9789, 2.4239, 10.5885], [6.7978, 5.3091, 6.8402], [7.9789, 6.2316, 8.7143], [1.9225, -2.3062, 10.5885], [9.3109, -4.1511, 6.8402], [10.492, -3.2286, 8.7143], [11.6731, -2.3062, 10.5885], [10.492, 0.579, 6.8402], [11.6731, 1.5015, 8.7143], [5.6166, -7.0362, 10.5885], [9.2666, -5.4518, 12.1574], [3.185, 1.0848, 12.6424], [8.1604, -7.7112, 13.787], [11.5916, -2.535, 15.1553], [4.4626, -0.5193, 14.8306], [5.5843, -0.7175, 12.1867], [6.834, -3.6541, 12.6338], [4.4095, -3.0403, 13.7678], [8.0465, 2.2802, 15.0332], [8.0865, -5.2018, 14.8756], [6.787, 4.0233, 12.19], [8.0529, 1.0722, 12.6293], [5.6265, 1.7005, 13.7719], [1.9305, -2.4211, 15.0279], [9.3235, -0.5439, 14.8315], [0.7277, -0.7068, 12.1914], [9.1766, 5.8117, 12.6366], [6.7366, 6.4567, 13.8535], [3.2212, 2.2263, 15.1477], [10.4701, 4.195, 14.825], [10.4716, -0.7146, 12.1785], [11.7714, -3.6315, 12.6266], [9.2956, -3.0241, 13.7281], [5.6445, -7.2064, 15.0389], [5.588, 4.2016, 14.8214], [4.3975, -5.4429, 12.1804], [12.9462, 1.0764, 12.6341], [10.5041, 1.6664, 13.7581], [6.8241, -2.4518, 15.0347], [14.2178, -0.4555, 14.8221], [2.9697, 4.7959, 16.8136], [4.3482, 3.3561, 12.5645], [10.5496, -4.8895, 14.3945], [7.9939, -1.3658, 12.6116], [6.943, -0.05, 14.6599], [9.1889, 3.3549, 12.6356], [8.0797, 4.6901, 14.6689], [3.1218, -1.3696, 12.6354], [2.0705, -0.0238, 14.6591], [12.906, -1.3533, 12.6016], [11.8061, -0.1177, 14.6345], [6.8093, -6.0966, 12.6262], [5.7023, -4.798, 14.6533]]}}}, "across [-1-11]": {"note": "In r²SCAN the lowest routes run no nearer than 38° to this direction, and count by their component. To go straight that way takes a higher hop.", "the hops in one period of r²SCAN's route, each in some orientation and sense": [3, 1], "limiting hop": {"r²SCAN": 3, "PBEsol": 3, "RPBE": 2}, "migration barrier, eV": {"r²SCAN": 0.69, "PBEsol": 0.62, "RPBE": 0.6, "spread": "0.10 eV, or 15% of their mean size"}, "activation energy, with its formation, eV": {"r²SCAN": 1.31, "PBEsol": 1.2, "RPBE": 1.12, "spread": "0.18 eV, or 15% of their mean size"}, "rates": {"r²SCAN unstable mode, i THz": 1.8, "r²SCAN Vineyard prefactor from form 1, in the fixed cell, THz": 75.0, "prefactor in a method with another limiting hop or lowest form, from r²SCAN's vibrations of those, as used, THz": {"RPBE": 74.0}, "log10 of the passages over one such saddle each way, per second, over the number of defects in the lowest form": {"100 °C": {"r²SCAN": 4.5, "PBEsol": 5.6, "RPBE": 5.8, "spread": 1.3}, "300 °C": {"r²SCAN": 7.8, "PBEsol": 8.5, "RPBE": 8.6, "spread": 0.8}, "400 °C": {"r²SCAN": 8.7, "PBEsol": 9.3, "RPBE": 9.4, "spread": 0.7}}}, "log10 of the defect's own diffusion coefficient at 300 °C, in cm²/s": {"r²SCAN": -7.2, "PBEsol": -6.6, "RPBE": -6.1}, "log10 of δD, in cm³/s": {"100 °C": {"r²SCAN": -26.2, "PBEsol": -24.9, "RPBE": -23.5, "spread": 2.7}, "300 °C": {"r²SCAN": -20.1, "PBEsol": -19.3, "RPBE": -18.3, "spread": 1.8}, "400 °C": {"r²SCAN": -18.5, "PBEsol": -17.8, "RPBE": -16.9, "spread": 1.6}}, "limiting saddle, in r²SCAN": {"moving atoms": [{"element": "Al", "off the straight line": 0.36, "neighbours": {"Cu": "1 at 2.44", "Al": "1 at 2.97, 1 at 3.03, 1 at 3.07, 1 at 3.34"}, "Bader charge": 0.44}], "structure": {"elements, in order": "Al36Cu18Al31Cu12", "positions": [[9.3908, -6.6835, 6.5], [4.3601, 4.6179, 7.1804], [4.3601, 2.1927, 8.3741], [9.2307, -5.4262, 9.0546], [4.3648, 4.6215, 10.2482], [8.0543, -7.7274, 10.9287], [5.6967, -1.9535, 6.5], [8.0543, -0.1122, 7.1804], [8.0543, -2.5374, 8.3741], [5.5366, -0.6962, 9.0546], [8.059, -0.1086, 10.2482], [4.3602, -2.9974, 10.9287], [6.8778, 2.7766, 6.5], [9.2354, 4.6179, 7.1804], [9.2354, 2.1927, 8.3741], [6.7177, 4.0339, 9.0546], [9.2401, 4.6215, 10.2482], [5.5413, 1.7327, 10.9287], [8.0589, 7.5067, 6.5], [3.179, -0.1122, 7.1804], [3.179, -2.5374, 8.3741], [0.6613, -0.6962, 9.0546], [3.1837, -0.1086, 10.2482], [6.7224, 6.4628, 10.9287], [10.572, -1.9535, 6.5], [12.9296, -0.1122, 7.1804], [5.5412, 6.9228, 8.3741], [10.4119, -0.6962, 9.0546], [12.9343, -0.1086, 10.2482], [9.2355, -2.9974, 10.9287], [11.7531, 2.7766, 6.5], [6.8731, -4.8422, 7.1804], [6.8731, -7.2674, 8.3741], [4.3554, -5.4262, 9.0546], [6.8778, -4.8386, 10.2482], [10.4166, 1.7327, 10.9287], [0.7414, 0.579, 6.8402], [1.9225, 1.5015, 8.7143], [3.1036, 2.4239, 10.5885], [4.4356, -4.1511, 6.8402], [5.6167, -3.2286, 8.7143], [6.7978, -2.3062, 10.5885], [5.6167, 0.579, 6.8402], [6.7978, 1.5015, 8.7143], [7.9789, 2.4239, 10.5885], [6.7978, 5.3091, 6.8402], [7.9789, 6.2316, 8.7143], [1.9225, -2.3062, 10.5885], [9.3109, -4.1511, 6.8402], [10.492, -3.2286, 8.7143], [11.6731, -2.3062, 10.5885], [10.492, 0.579, 6.8402], [11.6731, 1.5015, 8.7143], [5.6166, -7.0362, 10.5885], [9.2666, -5.4518, 12.1574], [3.185, 1.0848, 12.6424], [8.1604, -7.7112, 13.787], [11.5916, -2.535, 15.1553], [4.4626, -0.5193, 14.8306], [5.5843, -0.7175, 12.1867], [6.834, -3.6541, 12.6338], [4.4095, -3.0403, 13.7678], [8.0465, 2.2802, 15.0332], [8.0865, -5.2018, 14.8756], [6.787, 4.0233, 12.19], [8.0529, 1.0722, 12.6293], [5.6265, 1.7005, 13.7719], [1.9305, -2.4211, 15.0279], [9.3235, -0.5439, 14.8315], [0.7277, -0.7068, 12.1914], [9.1766, 5.8117, 12.6366], [6.7366, 6.4567, 13.8535], [3.2212, 2.2263, 15.1477], [10.4701, 4.195, 14.825], [10.4716, -0.7146, 12.1785], [11.7714, -3.6315, 12.6266], [9.2956, -3.0241, 13.7281], [5.6445, -7.2064, 15.0389], [5.588, 4.2016, 14.8214], [4.3975, -5.4429, 12.1804], [12.9462, 1.0764, 12.6341], [10.5041, 1.6664, 13.7581], [6.8241, -2.4518, 15.0347], [14.2178, -0.4555, 14.8221], [2.9697, 4.7959, 16.8136], [4.3482, 3.3561, 12.5645], [10.5496, -4.8895, 14.3945], [7.9939, -1.3658, 12.6116], [6.943, -0.05, 14.6599], [9.1889, 3.3549, 12.6356], [8.0797, 4.6901, 14.6689], [3.1218, -1.3696, 12.6354], [2.0705, -0.0238, 14.6591], [12.906, -1.3533, 12.6016], [11.8061, -0.1177, 14.6345], [6.8093, -6.0966, 12.6262], [5.7023, -4.798, 14.6533]]}}}}, "for reference, copper's adatom on (111), calculated alike": {"migration barrier, eV": {"r²SCAN": 0.05, "PBEsol": 0.05, "RPBE": 0.05}, "activation energy, with its formation, eV": {"r²SCAN": 0.94, "PBEsol": 0.99, "RPBE": 0.75}}, "doubts": ["Some of these results are doubtful; see the notes after them."], "notes_on_the_results": {"doubts": ["In r²SCAN the Al vacancy on (101) forms for under 0.15 eV, so in equilibrium this face wouldn't stay in this form."]}, "run_times": ["r²SCAN relaxation of the crystal, and its stresses in each functional, in the DFT code (6 atoms): 61 s on 16 vCPUs (AMD EPYC).", "r²SCAN relaxation of the clean face in the DFT code (16 atoms): 10 s on 16 vCPUs (AMD EPYC).", "r²SCAN relaxation, 4 runs (96 to 97 atoms): 10 to 12 s each on one H100.", "r²SCAN single point, with a search for lower electronic states, in the DFT code, 11 runs (96 to 97 atoms): 22 to 25 s each on one H100.", "PBEsol single point, with a search for lower electronic states, in the DFT code, 12 runs (96 to 97 atoms): 14 to 18 s each on one H100.", "RPBE single point, with a search for lower electronic states, in the DFT code, 12 runs (96 to 97 atoms): 14 to 16 s each on one H100.", "r²SCAN vibrations in the DFT code (96 atoms): 72 s on one H100.", "search for forms and paths on a learned potential (97 atoms): 2,585 s on 16 vCPUs (AMD EPYC).", "r²SCAN single points on proposed structures in the DFT code, 6 runs (97 atoms): 148 to 389 s each on 16 vCPUs (AMD EPYC, Intel Xeon).", "r²SCAN relaxation, 6 runs (97 atoms): 80 to 174 s each on 16 vCPUs (AMD EPYC, Intel Xeon).", "r²SCAN climbing-image elastic band in the DFT code, 5 runs (97 atoms): 813 to 1,802 s each on 16 vCPUs (AMD EPYC, Intel Xeon).", "r²SCAN climbing-image elastic band in the DFT code, 6 runs (97 atoms): 25 to 45 s each on one H100.", "r²SCAN single point, with a search for lower electronic states, in the DFT code (97 atoms): 765 s on 16 vCPUs (Intel Xeon).", "r²SCAN vibrations, for some of the atoms, in the DFT code, 6 runs (97 atoms): 109 to 134 s each on one H100."]}